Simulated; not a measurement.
{"material": "amorphous P₀.₉Mg₀.₁O₂.₃₅ on GaN", "family": "amorphous insulators on GaN and silicon carbide", "design": {"channel": "GaN", "host": "P", "guest": "Mg", "share": 0.1, "nitrogen": 0}, "what": "one periodic stack of amorphous P₀.₉Mg₀.₁O₂.₃₅ and GaN(0001), with two interfaces", "formula": "Ga120Mg3H18N120O87P30", "method": "Quenched from the melt with the learned potential PET-MAD, and partly relaxed in r²SCAN with the channel's inner planes held. The barriers use this stack's line-up, HSE06 edges for the channel, and dielectric-dependent PBE0 edges for the vibrating glass. The channel is two mirrored halves, whose backs are capped with hydrogen and face each other across a gap.", "check_against_measurements": {"summary": "Barriers for holes were compared with 18 photoemission values from three groups, mostly of simple oxides on GaN. A change of insulator within one group's values was 0.63 eV off, against 1.03 eV for predicting no change, but among the metal oxides alone it was hardly better than predicting no change. Barriers for electrons failed the same check (1.6 eV off, no better than no change), and oxynitrides, the interface's own dipole and the other properties are unchecked.", "properties": {"barrier for holes": {"bar": "missed, with an error in a change of 0.63 eV, where 0.5 was allowed and predicting no change gives 1.03", "least_change_taken_as_resolved": "0.65 eV"}}, "failed": {"barrier for electrons": "an error in a change of 1.63 eV, against a bar of 0.50 and 1.60 for predicting no change"}}, "known_limit": "Against 12 measured cases on GaN and SiC, ten of this method's conduction edges were within about 0.8 eV, as often high as low. MgO's was about 3 eV too low, and that of an oxide of Al and Ti 1.5 eV too high. So a change in the barrier for electrons between insulators was no better than predicting none.", "caveats": ["By our own rule, a cell is partly crystallised if its cations' strongest Bragg peak is over half a perfect crystal's. Glassy ones have 0.15 to 0.4 of it, and some lie between.", "The hybrid's gaps of these glasses can miss those of real films by about 2 eV either way. Silica's is 9.9 eV against a measured 8.9 (Afanas'ev and Stesmans, 2000), and MgO's barriers on GaN are 2.3 eV for holes and 0.1 for electrons, against a measured 1.2 and 2.8 (Supardan and colleagues, 2019)."], "quench_ps": 13.8, "partly_crystallised": false, "strongest_bragg_peak_of_the_cations": 0.233, "barriers_ev": {"electrons": null, "holes": null}, "r2scan_gap_at_one_k_point_ev": 0.084, "largest_force_left_ev_angstrom": 0.2, "structure_from_learned_potential": {"lattice_angstrom": [[9.567, 5.524, 0.0], [-9.567, 5.524, 0.0], [0.0, 0.0, 50.246]], "sites_fractional": [["Ga", 0.9997, 0.496, 0.558], ["Ga", 0.1651, 0.8339, 0.5595], ["Ga", 0.9984, 0.0046, 0.5575], ["Ga", 0.1912, 0.3391, 0.5591], ["Ga", 0.332, 0.6701, 0.5568], ["Ga", 0.3272, 0.165, 0.5612], ["Ga", 0.4905, 0.4855, 0.5617], ["Ga", 0.6592, 0.8255, 0.5564], ["Ga", 0.5045, 0.0008, 0.5576], ["Ga", 0.651, 0.323, 0.5551], ["Ga", 0.8249, 0.6615, 0.5615], ["Ga", 0.834, 0.17, 0.5577], ["N", 0.1613, 0.6654, 0.5457], ["N", 0.3346, 0.9988, 0.5473], ["N", 0.1656, 0.1649, 0.5447], ["N", 0.3388, 0.5115, 0.5445], ["N", 0.498, 0.8331, 0.5444], ["N", 0.4882, 0.3259, 0.544], ["N", 0.6624, 0.6585, 0.5463], ["N", 0.827, 0.9982, 0.5466], ["N", 0.6682, 0.1656, 0.5442], ["N", 0.8295, 0.4957, 0.5478], ["N", 0.9956, 0.8313, 0.5477], ["N", 0.0098, 0.3324, 0.5474], ["Ga", 0.1663, 0.6667, 0.5067], ["Ga", 0.3337, 0.0009, 0.5076], ["Ga", 0.1678, 0.1672, 0.5066], ["Ga", 0.3347, 0.5014, 0.5066], ["Ga", 0.4995, 0.833, 0.506], ["Ga", 0.4969, 0.3327, 0.5063], ["Ga", 0.6656, 0.6637, 0.5074], ["Ga", 0.8325, 0.9998, 0.5068], ["Ga", 0.6666, 0.1661, 0.5059], ["Ga", 0.833, 0.5004, 0.5073], ["Ga", 0.9993, 0.8326, 0.5076], ["Ga", 0.0027, 0.3333, 0.5074], ["N", 0.0, 0.5, 0.494], ["N", 0.1667, 0.8333, 0.494], ["N", 0.0, 0.0, 0.494], ["N", 0.1667, 0.3333, 0.494], ["N", 0.3333, 0.6667, 0.494], ["N", 0.3333, 0.1667, 0.494], ["N", 0.5, 0.5, 0.494], ["N", 0.6667, 0.8333, 0.494], ["N", 0.5, 0.0, 0.494], ["N", 0.6667, 0.3333, 0.494], ["N", 0.8333, 0.6667, 0.494], ["N", 0.8333, 0.1667, 0.494], ["Ga", 0.0, 0.5, 0.455], ["Ga", 0.1667, 0.8333, 0.455], ["Ga", 0.0, 0.0, 0.455], ["Ga", 0.1667, 0.3333, 0.455], ["Ga", 0.3333, 0.6667, 0.455], ["Ga", 0.3333, 0.1667, 0.455], ["Ga", 0.5, 0.5, 0.455], ["Ga", 0.6667, 0.8333, 0.455], ["Ga", 0.5, 0.0, 0.455], ["Ga", 0.6667, 0.3333, 0.455], ["Ga", 0.8333, 0.6667, 0.455], ["Ga", 0.8333, 0.1667, 0.455], ["N", 0.1667, 0.6667, 0.4423], ["N", 0.3333, 1.0, 0.4423], ["N", 0.1667, 0.1667, 0.4423], ["N", 0.3333, 0.5, 0.4423], ["N", 0.5, 0.8333, 0.4423], ["N", 0.5, 0.3333, 0.4423], ["N", 0.6667, 0.6667, 0.4423], ["N", 0.8333, 1.0, 0.4423], ["N", 0.6667, 0.1667, 0.4423], ["N", 0.8333, 0.5, 0.4423], ["N", 0.0, 0.8333, 0.4423], ["N", 1.0, 0.3333, 0.4423], ["Ga", 0.1667, 0.6667, 0.4033], ["Ga", 0.3333, 1.0, 0.4033], ["Ga", 0.1667, 0.1667, 0.4033], ["Ga", 0.3333, 0.5, 0.4033], ["Ga", 0.5, 0.8333, 0.4033], ["Ga", 0.5, 0.3333, 0.4033], ["Ga", 0.6667, 0.6667, 0.4033], ["Ga", 0.8333, 1.0, 0.4033], ["Ga", 0.6667, 0.1667, 0.4033], ["Ga", 0.8333, 0.5, 0.4033], ["Ga", 0.0, 0.8333, 0.4033], ["Ga", 1.0, 0.3333, 0.4033], ["N", 0.0, 0.5, 0.3906], ["N", 0.1667, 0.8333, 0.3906], ["N", 0.0, 0.0, 0.3906], ["N", 0.1667, 0.3333, 0.3906], ["N", 0.3333, 0.6667, 0.3906], ["N", 0.3333, 0.1667, 0.3906], ["N", 0.5, 0.5, 0.3906], ["N", 0.6667, 0.8333, 0.3906], ["N", 0.5, 0.0, 0.3906], ["N", 0.6667, 0.3333, 0.3906], ["N", 0.8333, 0.6667, 0.3906], ["N", 0.8333, 0.1667, 0.3906], ["Ga", 0.0, 0.5, 0.3517], ["Ga", 0.1667, 0.8333, 0.3517], ["Ga", 0.0, 0.0, 0.3517], ["Ga", 0.1667, 0.3333, 0.3517], ["Ga", 0.3333, 0.6667, 0.3517], ["Ga", 0.3333, 0.1667, 0.3517], ["Ga", 0.5, 0.5, 0.3517], ["Ga", 0.6667, 0.8333, 0.3517], ["Ga", 0.5, 0.0, 0.3517], ["Ga", 0.6667, 0.3333, 0.3517], ["Ga", 0.8333, 0.6667, 0.3517], ["Ga", 0.8333, 0.1667, 0.3517], ["N", 0.1667, 0.6667, 0.3389], ["N", 0.3333, 1.0, 0.3389], ["N", 0.1667, 0.1667, 0.3389], ["N", 0.3333, 0.5, 0.3389], ["N", 0.5, 0.8333, 0.3389], ["N", 0.5, 0.3333, 0.3389], ["N", 0.6667, 0.6667, 0.3389], ["N", 0.8333, 1.0, 0.3389], ["N", 0.6667, 0.1667, 0.3389], ["N", 0.8333, 0.5, 0.3389], ["N", 0.0, 0.8333, 0.3389], ["N", 1.0, 0.3333, 0.3389], ["H", 0.3333, 1.0, 0.3186], ["H", 0.1667, 0.1667, 0.3186], ["H", 0.3333, 0.5, 0.3186], ["H", 0.5, 0.8333, 0.3186], ["H", 0.6667, 0.6667, 0.3186], ["H", 0.6667, 0.1667, 0.3186], ["H", 0.8333, 0.5, 0.3186], ["H", 0.0, 0.8333, 0.3186], ["H", 1.0, 0.3333, 0.3186], ["Ga", 0.0032, 0.4987, 0.999], ["Ga", 0.1705, 0.8399, 0.9989], ["Ga", 0.001, 0.002, 0.0005], ["Ga", 0.1726, 0.3321, 0.0013], ["Ga", 0.3293, 0.6579, 0.9981], ["Ga", 0.3402, 0.1683, 0.0026], ["Ga", 0.5066, 0.4981, 0.9994], ["Ga", 0.6671, 0.8317, 0.0055], ["Ga", 0.5079, 0.0066, 0.9998], ["Ga", 0.6698, 0.3339, 0.0046], ["Ga", 0.8354, 0.664, 0.0003], ["Ga", 0.8361, 0.1689, 0.0015], ["N", 0.1691, 0.6713, 0.0112], ["N", 0.3392, 0.9986, 0.0129], ["N", 0.1694, 0.1627, 0.0137], ["N", 0.3402, 0.4989, 0.0125], ["N", 0.4975, 0.8306, 0.0102], ["N", 0.5027, 0.3342, 0.0145], ["N", 0.6695, 0.6671, 0.0132], ["N", 0.8328, 0.9993, 0.0132], ["N", 0.67, 0.1646, 0.0153], ["N", 0.8404, 0.5018, 0.0135], ["N", 0.0006, 0.8343, 0.0118], ["N", 0.0053, 0.3327, 0.0129], ["Ga", 0.1668, 0.6675, 0.0508], ["Ga", 0.3339, 0.9993, 0.0518], ["Ga", 0.167, 0.1662, 0.0522], ["Ga", 0.3347, 0.4999, 0.0514], ["Ga", 0.4978, 0.8328, 0.0516], ["Ga", 0.4999, 0.3337, 0.0527], ["Ga", 0.6668, 0.6651, 0.0524], ["Ga", 0.8345, 0.0012, 0.0526], ["Ga", 0.6668, 0.1657, 0.053], ["Ga", 0.8356, 0.5009, 0.0521], ["Ga", 0.0004, 0.8335, 0.0513], ["Ga", 0.0009, 0.3338, 0.0518], ["N", 0.0, 0.5, 0.0644], ["N", 0.1667, 0.8333, 0.0644], ["N", 0.0, 0.0, 0.0644], ["N", 0.1667, 0.3333, 0.0644], ["N", 0.3333, 0.6667, 0.0644], ["N", 0.3333, 0.1667, 0.0644], ["N", 0.5, 0.5, 0.0644], ["N", 0.6667, 0.8333, 0.0644], ["N", 0.5, 0.0, 0.0644], ["N", 0.6667, 0.3333, 0.0644], ["N", 0.8333, 0.6667, 0.0644], ["N", 0.8333, 0.1667, 0.0644], ["Ga", 0.0, 0.5, 0.1034], ["Ga", 0.1667, 0.8333, 0.1034], ["Ga", 0.0, 0.0, 0.1034], ["Ga", 0.1667, 0.3333, 0.1034], ["Ga", 0.3333, 0.6667, 0.1034], ["Ga", 0.3333, 0.1667, 0.1034], ["Ga", 0.5, 0.5, 0.1034], ["Ga", 0.6667, 0.8333, 0.1034], ["Ga", 0.5, 0.0, 0.1034], ["Ga", 0.6667, 0.3333, 0.1034], ["Ga", 0.8333, 0.6667, 0.1034], ["Ga", 0.8333, 0.1667, 0.1034], ["N", 0.1667, 0.6667, 0.1161], ["N", 0.3333, 1.0, 0.1161], ["N", 0.1667, 0.1667, 0.1161], ["N", 0.3333, 0.5, 0.1161], ["N", 0.5, 0.8333, 0.1161], ["N", 0.5, 0.3333, 0.1161], ["N", 0.6667, 0.6667, 0.1161], ["N", 0.8333, 1.0, 0.1161], ["N", 0.6667, 0.1667, 0.1161], ["N", 0.8333, 0.5, 0.1161], ["N", 0.0, 0.8333, 0.1161], ["N", 1.0, 0.3333, 0.1161], ["Ga", 0.1667, 0.6667, 0.1551], ["Ga", 0.3333, 1.0, 0.1551], ["Ga", 0.1667, 0.1667, 0.1551], ["Ga", 0.3333, 0.5, 0.1551], ["Ga", 0.5, 0.8333, 0.1551], ["Ga", 0.5, 0.3333, 0.1551], ["Ga", 0.6667, 0.6667, 0.1551], ["Ga", 0.8333, 1.0, 0.1551], ["Ga", 0.6667, 0.1667, 0.1551], ["Ga", 0.8333, 0.5, 0.1551], ["Ga", 0.0, 0.8333, 0.1551], ["Ga", 1.0, 0.3333, 0.1551], ["N", 0.0, 0.5, 0.1678], ["N", 0.1667, 0.8333, 0.1678], ["N", 0.0, 0.0, 0.1678], ["N", 0.1667, 0.3333, 0.1678], ["N", 0.3333, 0.6667, 0.1678], ["N", 0.3333, 0.1667, 0.1678], ["N", 0.5, 0.5, 0.1678], ["N", 0.6667, 0.8333, 0.1678], ["N", 0.5, 0.0, 0.1678], ["N", 0.6667, 0.3333, 0.1678], ["N", 0.8333, 0.6667, 0.1678], ["N", 0.8333, 0.1667, 0.1678], ["Ga", 0.0, 0.5, 0.2068], ["Ga", 0.1667, 0.8333, 0.2068], ["Ga", 0.0, 0.0, 0.2068], ["Ga", 0.1667, 0.3333, 0.2068], ["Ga", 0.3333, 0.6667, 0.2068], ["Ga", 0.3333, 0.1667, 0.2068], ["Ga", 0.5, 0.5, 0.2068], ["Ga", 0.6667, 0.8333, 0.2068], ["Ga", 0.5, 0.0, 0.2068], ["Ga", 0.6667, 0.3333, 0.2068], ["Ga", 0.8333, 0.6667, 0.2068], ["Ga", 0.8333, 0.1667, 0.2068], ["N", 0.1667, 0.6667, 0.2195], ["N", 0.3333, 1.0, 0.2195], ["N", 0.1667, 0.1667, 0.2195], ["N", 0.3333, 0.5, 0.2195], ["N", 0.5, 0.8333, 0.2195], ["N", 0.5, 0.3333, 0.2195], ["N", 0.6667, 0.6667, 0.2195], ["N", 0.8333, 1.0, 0.2195], ["N", 0.6667, 0.1667, 0.2195], ["N", 0.8333, 0.5, 0.2195], ["N", 0.0, 0.8333, 0.2195], ["N", 1.0, 0.3333, 0.2195], ["H", 0.3333, 1.0, 0.2398], ["H", 0.1667, 0.1667, 0.2398], ["H", 0.3333, 0.5, 0.2398], ["H", 0.5, 0.8333, 0.2398], ["H", 0.6667, 0.6667, 0.2398], ["H", 0.6667, 0.1667, 0.2398], ["H", 0.8333, 0.5, 0.2398], ["H", 0.0, 0.8333, 0.2398], ["H", 1.0, 0.3333, 0.2398], ["O", 0.5808, 0.8638, 0.6333], ["O", 0.6001, 0.0996, 0.6377], ["O", 0.6768, 0.7943, 0.8574], ["O", 0.1953, 0.9654, 0.8165], ["O", 0.2915, 0.5888, 0.9638], ["O", 0.5678, 0.9413, 0.8547], ["P", 0.9571, 0.0092, 0.7008], ["O", 0.8936, 0.0794, 0.7633], ["O", 0.7041, 0.2329, 0.9261], ["O", 0.9765, 0.0544, 0.9655], ["P", 0.9554, 0.7583, 0.6805], ["O", 0.9721, 0.8812, 0.8424], ["P", 0.4049, 0.5467, 0.8305], ["O", 0.4428, 0.7023, 0.8362], ["O", 0.0394, 0.9281, 0.6284], ["P", 0.7283, 0.2913, 0.6952], ["P", 0.5352, 0.9722, 0.622], ["O", 0.368, 0.8832, 0.6264], ["P", 0.0898, 0.1703, 0.9486], ["P", 0.8643, 0.967, 0.7446], ["P", 0.4487, 0.3817, 0.7866], ["O", 0.5519, 0.2352, 0.5887], ["O", 0.5397, 0.547, 0.8427], ["O", 0.9669, 0.7855, 0.7934], ["O", 0.7104, 0.4714, 0.9294], ["O", 0.171, 0.6494, 0.6347], ["O", 0.2277, 0.4562, 0.6401], ["O", 0.3795, 0.5094, 0.8023], ["O", 0.2919, 0.4601, 0.8511], ["P", 0.9197, 0.3706, 0.666], ["O", 0.0387, 0.3332, 0.8328], ["O", 0.5093, 0.2642, 0.9107], ["O", 0.5081, 0.3434, 0.6307], ["O", 0.3347, 0.0239, 0.9247], ["O", 0.822, 0.6475, 0.9644], ["O", 0.3522, 0.3238, 0.7642], ["P", 0.2625, 0.0488, 0.9485], ["P", 0.6769, 0.3488, 0.9103], ["P", 0.1649, 0.3646, 0.9084], ["O", 0.5928, 0.1683, 0.694], ["O", 0.0947, 0.334, 0.8811], ["O", 0.6328, 0.4884, 0.5898], ["P", 0.6864, 0.5828, 0.9469], ["O", 0.6693, 0.6833, 0.931], ["O", 0.7974, 0.4032, 0.6694], ["O", 0.8764, 0.7175, 0.5994], ["O", 0.4192, 0.2986, 0.8119], ["O", 0.3677, 0.1679, 0.9659], ["P", 0.8888, 0.5561, 0.7241], ["P", 0.4409, 0.9759, 0.8567], ["O", 0.0211, 0.5593, 0.721], ["P", 0.688, 0.6843, 0.8385], ["O", 0.8112, 0.2106, 0.5941], ["P", 0.1239, 0.0737, 0.6107], ["O", 0.1459, 0.4846, 0.9212], ["O", 0.3236, 0.6838, 0.5948], ["P", 0.4045, 0.1166, 0.8979], ["P", 0.1662, 0.5794, 0.9471], ["O", 0.7181, 0.7329, 0.8111], ["O", 0.9818, 0.7554, 0.8874], ["P", 0.6861, 0.1905, 0.956], ["O", 0.1685, 0.2003, 0.8483], ["O", 0.9118, 0.3148, 0.6373], ["P", 0.5301, 0.7883, 0.8622], ["P", 0.8965, 0.7902, 0.6254], ["O", 0.526, 0.6105, 0.6317], ["O", 0.6862, 0.3145, 0.9693], ["P", 0.862, 0.3443, 0.6092], ["O", 0.8936, 0.7008, 0.6499], ["O", 0.1841, 0.7165, 0.941], ["O", 0.7836, 0.6417, 0.8538], ["O", 0.8558, 0.6305, 0.6982], ["O", 0.1681, 0.1001, 0.9348], ["O", 0.3316, 0.3663, 0.5855], ["O", 0.5985, 0.4921, 0.7835], ["O", 0.0326, 0.7152, 0.8372], ["O", 0.9841, 0.4694, 0.5962], ["O", 0.5524, 0.9747, 0.5919], ["Mg", 0.773, 0.6746, 0.7753], ["O", 0.5516, 0.0518, 0.9631], ["O", 0.3039, 0.1223, 0.8799], ["O", 0.5613, 0.4871, 0.9656], ["O", 0.187, 0.1903, 0.6297], ["O", 0.3074, 0.8474, 0.8604], ["O", 0.0026, 0.0618, 0.5932], ["O", 0.8628, 0.2625, 0.6894], ["O", 0.0662, 0.487, 0.6713], ["O", 0.4672, 0.0944, 0.8393], ["O", 0.8415, 0.5969, 0.7481], ["O", 0.0434, 0.128, 0.6839], ["O", 0.8178, 0.9915, 0.7141], ["O", 0.2271, 0.0563, 0.5927], ["P", 0.6147, 0.7525, 0.6213], ["P", 0.2223, 0.5679, 0.6555], ["O", 0.4909, 0.0526, 0.8878], ["O", 0.1042, 0.812, 0.6821], ["O", 0.1885, 0.2943, 0.9657], ["O", 0.1593, 0.783, 0.5961], ["O", 0.1705, 0.9214, 0.9652], ["P", 0.9509, 0.7488, 0.8592], ["Mg", 0.3506, 0.3906, 0.6258], ["Mg", 0.3099, 0.1431, 0.8352], ["O", 0.8982, 0.8618, 0.6848], ["O", 0.2992, 0.3738, 0.9128], ["O", 0.7749, 0.8176, 0.7523], ["O", 0.0305, 0.4808, 0.9636], ["O", 0.4681, 0.7302, 0.8878], ["O", 0.7482, 0.3818, 0.8851], ["P", 0.0514, 0.8458, 0.8174], ["O", 0.0088, 0.9854, 0.7288], ["O", 0.0386, 0.2228, 0.9252], ["O", 0.6264, 0.7674, 0.5915], ["O", 0.8108, 0.1753, 0.9648], ["P", 0.2552, 0.7483, 0.6114], ["P", 0.1357, 0.315, 0.8492], ["P", 0.5976, 0.3605, 0.6076], ["O", 0.7586, 0.3913, 0.7187], ["O", 0.7765, 0.8228, 0.6315], ["O", 0.3254, 0.6615, 0.6744], ["O", 0.7525, 0.3879, 0.6173]]}, "structure_after_r2scan": {"lattice_angstrom": [[9.567, 5.524, 0.0], [-9.567, 5.524, 0.0], [0.0, 0.0, 50.246]], "sites_fractional": [["Ga", 0.0008, 0.497, 0.5582], ["Ga", 0.1661, 0.8353, 0.5598], ["Ga", 0.0003, 0.0065, 0.5573], ["Ga", 0.1917, 0.3394, 0.559], ["Ga", 0.3328, 0.6712, 0.5572], ["Ga", 0.3289, 0.1675, 0.5609], ["Ga", 0.4918, 0.4866, 0.5613], ["Ga", 0.6598, 0.8266, 0.5563], ["Ga", 0.5053, 0.0022, 0.5576], ["Ga", 0.6528, 0.3251, 0.5551], ["Ga", 0.8249, 0.6615, 0.5615], ["Ga", 0.8353, 0.1713, 0.5585], ["N", 0.162, 0.6665, 0.5458], ["N", 0.3354, 0.9996, 0.5471], ["N", 0.1669, 0.1662, 0.5442], ["N", 0.3394, 0.5128, 0.5445], ["N", 0.4983, 0.834, 0.5444], ["N", 0.4901, 0.3274, 0.5437], ["N", 0.6639, 0.6601, 0.546], ["N", 0.828, 0.9997, 0.5467], ["N", 0.67, 0.1668, 0.5444], ["N", 0.8311, 0.4968, 0.5475], ["N", 0.9967, 0.8326, 0.5478], ["N", 0.0104, 0.3332, 0.5474], ["Ga", 0.1664, 0.6669, 0.5069], ["Ga", 0.3337, 0.0008, 0.5077], ["Ga", 0.168, 0.1675, 0.5064], ["Ga", 0.3348, 0.5018, 0.5066], ["Ga", 0.4993, 0.8331, 0.5062], ["Ga", 0.4971, 0.3328, 0.5062], ["Ga", 0.6658, 0.664, 0.5074], ["Ga", 0.8325, 0.0002, 0.507], ["Ga", 0.6669, 0.1661, 0.5061], ["Ga", 0.8334, 0.5007, 0.5074], ["Ga", 0.9995, 0.8328, 0.5078], ["Ga", 0.0027, 0.3333, 0.5076], ["N", 0.0, 0.5, 0.494], ["N", 0.1667, 0.8333, 0.494], ["N", 0.0, 0.0, 0.494], ["N", 0.1667, 0.3333, 0.494], ["N", 0.3333, 0.6667, 0.494], ["N", 0.3333, 0.1667, 0.494], ["N", 0.5, 0.5, 0.494], ["N", 0.6667, 0.8333, 0.494], ["N", 0.5, 0.0, 0.494], ["N", 0.6667, 0.3333, 0.494], ["N", 0.8333, 0.6667, 0.494], ["N", 0.8333, 0.1667, 0.494], ["Ga", 0.0, 0.5, 0.455], ["Ga", 0.1667, 0.8333, 0.455], ["Ga", 0.0, 0.0, 0.455], ["Ga", 0.1667, 0.3333, 0.455], ["Ga", 0.3333, 0.6667, 0.455], ["Ga", 0.3333, 0.1667, 0.455], ["Ga", 0.5, 0.5, 0.455], ["Ga", 0.6667, 0.8333, 0.455], ["Ga", 0.5, 0.0, 0.455], ["Ga", 0.6667, 0.3333, 0.455], ["Ga", 0.8333, 0.6667, 0.455], ["Ga", 0.8333, 0.1667, 0.455], ["N", 0.1667, 0.6667, 0.4423], ["N", 0.3333, 1.0, 0.4423], ["N", 0.1667, 0.1667, 0.4423], ["N", 0.3333, 0.5, 0.4423], ["N", 0.5, 0.8333, 0.4423], ["N", 0.5, 0.3333, 0.4423], ["N", 0.6667, 0.6667, 0.4423], ["N", 0.8333, 1.0, 0.4423], ["N", 0.6667, 0.1667, 0.4423], ["N", 0.8333, 0.5, 0.4423], ["N", 0.0, 0.8333, 0.4423], ["N", 1.0, 0.3333, 0.4423], ["Ga", 0.1667, 0.6667, 0.4033], ["Ga", 0.3333, 1.0, 0.4033], ["Ga", 0.1667, 0.1667, 0.4033], ["Ga", 0.3333, 0.5, 0.4033], ["Ga", 0.5, 0.8333, 0.4033], ["Ga", 0.5, 0.3333, 0.4033], ["Ga", 0.6667, 0.6667, 0.4033], ["Ga", 0.8333, 1.0, 0.4033], ["Ga", 0.6667, 0.1667, 0.4033], ["Ga", 0.8333, 0.5, 0.4033], ["Ga", 0.0, 0.8333, 0.4033], ["Ga", 1.0, 0.3333, 0.4033], ["N", 0.0, 0.5, 0.3906], ["N", 0.1667, 0.8333, 0.3906], ["N", 0.0, 0.0, 0.3906], ["N", 0.1667, 0.3333, 0.3906], ["N", 0.3333, 0.6667, 0.3906], ["N", 0.3333, 0.1667, 0.3906], ["N", 0.5, 0.5, 0.3906], ["N", 0.6667, 0.8333, 0.3906], ["N", 0.5, 0.0, 0.3906], ["N", 0.6667, 0.3333, 0.3906], ["N", 0.8333, 0.6667, 0.3906], ["N", 0.8333, 0.1667, 0.3906], ["Ga", 0.0, 0.5, 0.3517], ["Ga", 0.1667, 0.8333, 0.3517], ["Ga", 0.0, 0.0, 0.3517], ["Ga", 0.1667, 0.3333, 0.3517], ["Ga", 0.3333, 0.6667, 0.3517], ["Ga", 0.3333, 0.1667, 0.3517], ["Ga", 0.5, 0.5, 0.3517], ["Ga", 0.6667, 0.8333, 0.3517], ["Ga", 0.5, 0.0, 0.3517], ["Ga", 0.6667, 0.3333, 0.3517], ["Ga", 0.8333, 0.6667, 0.3517], ["Ga", 0.8333, 0.1667, 0.3517], ["N", 0.1667, 0.6667, 0.3389], ["N", 0.3333, 1.0, 0.3389], ["N", 0.1667, 0.1667, 0.3389], ["N", 0.3333, 0.5, 0.3389], ["N", 0.5, 0.8333, 0.3389], ["N", 0.5, 0.3333, 0.3389], ["N", 0.6667, 0.6667, 0.3389], ["N", 0.8333, 1.0, 0.3389], ["N", 0.6667, 0.1667, 0.3389], ["N", 0.8333, 0.5, 0.3389], ["N", 0.0, 0.8333, 0.3389], ["N", 1.0, 0.3333, 0.3389], ["H", 0.3333, 1.0, 0.3186], ["H", 0.1667, 0.1667, 0.3186], ["H", 0.3333, 0.5, 0.3186], ["H", 0.5, 0.8333, 0.3186], ["H", 0.6667, 0.6667, 0.3186], ["H", 0.6667, 0.1667, 0.3186], ["H", 0.8333, 0.5, 0.3186], ["H", 0.0, 0.8333, 0.3186], ["H", 1.0, 0.3333, 0.3186], ["Ga", 0.0025, 0.499, 0.0019], ["Ga", 0.1636, 0.8278, 0.9952], ["Ga", 0.0098, 0.007, 0.996], ["Ga", 0.1721, 0.3359, 0.0027], ["Ga", 0.3321, 0.6641, 0.0007], ["Ga", 0.3388, 0.1689, 0.0014], ["Ga", 0.5025, 0.4982, 0.9999], ["Ga", 0.6687, 0.8324, 0.0039], ["Ga", 0.5051, 0.0071, 0.9988], ["Ga", 0.6687, 0.3348, 0.0045], ["Ga", 0.8327, 0.6634, 1.0], ["Ga", 0.8364, 0.1687, 0.9979], ["N", 0.1685, 0.6692, 0.0134], ["N", 0.3319, 0.9947, 0.0107], ["N", 0.1696, 0.1657, 0.013], ["N", 0.3398, 0.5029, 0.0134], ["N", 0.5013, 0.8357, 0.0108], ["N", 0.5003, 0.3339, 0.0145], ["N", 0.6677, 0.6668, 0.0133], ["N", 0.8368, 0.0003, 0.0108], ["N", 0.6701, 0.1648, 0.0142], ["N", 0.838, 0.5015, 0.0139], ["N", 0.0005, 0.8332, 0.0105], ["N", 0.0008, 0.3302, 0.013], ["Ga", 0.1667, 0.668, 0.0517], ["Ga", 0.3322, 0.9978, 0.0506], ["Ga", 0.1664, 0.1655, 0.0517], ["Ga", 0.3347, 0.5007, 0.0521], ["Ga", 0.4992, 0.8341, 0.0516], ["Ga", 0.4992, 0.3333, 0.0526], ["Ga", 0.6669, 0.6657, 0.0523], ["Ga", 0.8357, 0.0017, 0.0512], ["Ga", 0.6671, 0.1655, 0.0522], ["Ga", 0.8347, 0.501, 0.0524], ["Ga", 0.001, 0.8338, 0.0502], ["Ga", 0.9992, 0.3325, 0.0518], ["N", 0.0, 0.5, 0.0644], ["N", 0.1667, 0.8333, 0.0644], ["N", 0.0, 0.0, 0.0644], ["N", 0.1667, 0.3333, 0.0644], ["N", 0.3333, 0.6667, 0.0644], ["N", 0.3333, 0.1667, 0.0644], ["N", 0.5, 0.5, 0.0644], ["N", 0.6667, 0.8333, 0.0644], ["N", 0.5, 0.0, 0.0644], ["N", 0.6667, 0.3333, 0.0644], ["N", 0.8333, 0.6667, 0.0644], ["N", 0.8333, 0.1667, 0.0644], ["Ga", 0.0, 0.5, 0.1034], ["Ga", 0.1667, 0.8333, 0.1034], ["Ga", 0.0, 0.0, 0.1034], ["Ga", 0.1667, 0.3333, 0.1034], ["Ga", 0.3333, 0.6667, 0.1034], ["Ga", 0.3333, 0.1667, 0.1034], ["Ga", 0.5, 0.5, 0.1034], ["Ga", 0.6667, 0.8333, 0.1034], ["Ga", 0.5, 0.0, 0.1034], ["Ga", 0.6667, 0.3333, 0.1034], ["Ga", 0.8333, 0.6667, 0.1034], ["Ga", 0.8333, 0.1667, 0.1034], ["N", 0.1667, 0.6667, 0.1161], ["N", 0.3333, 1.0, 0.1161], ["N", 0.1667, 0.1667, 0.1161], ["N", 0.3333, 0.5, 0.1161], ["N", 0.5, 0.8333, 0.1161], ["N", 0.5, 0.3333, 0.1161], ["N", 0.6667, 0.6667, 0.1161], ["N", 0.8333, 1.0, 0.1161], ["N", 0.6667, 0.1667, 0.1161], ["N", 0.8333, 0.5, 0.1161], ["N", 0.0, 0.8333, 0.1161], ["N", 1.0, 0.3333, 0.1161], ["Ga", 0.1667, 0.6667, 0.1551], ["Ga", 0.3333, 1.0, 0.1551], ["Ga", 0.1667, 0.1667, 0.1551], ["Ga", 0.3333, 0.5, 0.1551], ["Ga", 0.5, 0.8333, 0.1551], ["Ga", 0.5, 0.3333, 0.1551], ["Ga", 0.6667, 0.6667, 0.1551], ["Ga", 0.8333, 1.0, 0.1551], ["Ga", 0.6667, 0.1667, 0.1551], ["Ga", 0.8333, 0.5, 0.1551], ["Ga", 0.0, 0.8333, 0.1551], ["Ga", 1.0, 0.3333, 0.1551], ["N", 0.0, 0.5, 0.1678], ["N", 0.1667, 0.8333, 0.1678], ["N", 0.0, 0.0, 0.1678], ["N", 0.1667, 0.3333, 0.1678], ["N", 0.3333, 0.6667, 0.1678], ["N", 0.3333, 0.1667, 0.1678], ["N", 0.5, 0.5, 0.1678], ["N", 0.6667, 0.8333, 0.1678], ["N", 0.5, 0.0, 0.1678], ["N", 0.6667, 0.3333, 0.1678], ["N", 0.8333, 0.6667, 0.1678], ["N", 0.8333, 0.1667, 0.1678], ["Ga", 0.0, 0.5, 0.2068], ["Ga", 0.1667, 0.8333, 0.2068], ["Ga", 0.0, 0.0, 0.2068], ["Ga", 0.1667, 0.3333, 0.2068], ["Ga", 0.3333, 0.6667, 0.2068], ["Ga", 0.3333, 0.1667, 0.2068], ["Ga", 0.5, 0.5, 0.2068], ["Ga", 0.6667, 0.8333, 0.2068], ["Ga", 0.5, 0.0, 0.2068], ["Ga", 0.6667, 0.3333, 0.2068], ["Ga", 0.8333, 0.6667, 0.2068], ["Ga", 0.8333, 0.1667, 0.2068], ["N", 0.1667, 0.6667, 0.2195], ["N", 0.3333, 1.0, 0.2195], ["N", 0.1667, 0.1667, 0.2195], ["N", 0.3333, 0.5, 0.2195], ["N", 0.5, 0.8333, 0.2195], ["N", 0.5, 0.3333, 0.2195], ["N", 0.6667, 0.6667, 0.2195], ["N", 0.8333, 1.0, 0.2195], ["N", 0.6667, 0.1667, 0.2195], ["N", 0.8333, 0.5, 0.2195], ["N", 0.0, 0.8333, 0.2195], ["N", 1.0, 0.3333, 0.2195], ["H", 0.3333, 1.0, 0.2398], ["H", 0.1667, 0.1667, 0.2398], ["H", 0.3333, 0.5, 0.2398], ["H", 0.5, 0.8333, 0.2398], ["H", 0.6667, 0.6667, 0.2398], ["H", 0.6667, 0.1667, 0.2398], ["H", 0.8333, 0.5, 0.2398], ["H", 0.0, 0.8333, 0.2398], ["H", 1.0, 0.3333, 0.2398], ["O", 0.5792, 0.8633, 0.6328], ["O", 0.599, 0.1007, 0.6372], ["O", 0.6811, 0.863, 0.8544], ["O", 0.1901, 0.0327, 0.8157], ["O", 0.3045, 0.6402, 0.9643], ["O", 0.5692, 0.0096, 0.8518], ["P", 0.9191, 0.0336, 0.6935], ["O", 0.8178, 0.0983, 0.7518], ["O", 0.6694, 0.2409, 0.9249], ["O", 0.9818, 0.1255, 0.9658], ["P", 0.9661, 0.7911, 0.6798], ["O", 0.9661, 0.9427, 0.8413], ["P", 0.4081, 0.6143, 0.8283], ["O", 0.4545, 0.7732, 0.8317], ["O", 0.0416, 0.933, 0.6268], ["P", 0.7258, 0.3467, 0.6918], ["P", 0.533, 0.9718, 0.6221], ["O", 0.3663, 0.8817, 0.6266], ["P", 0.0966, 0.2381, 0.9486], ["P", 0.8239, 0.9882, 0.7372], ["P", 0.4457, 0.4422, 0.786], ["O", 0.5547, 0.2373, 0.5881], ["O", 0.5359, 0.6096, 0.8428], ["O", 0.9687, 0.8511, 0.7916], ["O", 0.6732, 0.4811, 0.9266], ["O", 0.1677, 0.6456, 0.6352], ["O", 0.2316, 0.4587, 0.6384], ["O", 0.3916, 0.5741, 0.7999], ["O", 0.2835, 0.5396, 0.8471], ["P", 0.9262, 0.3868, 0.6676], ["O", 0.0232, 0.381, 0.8355], ["O", 0.4662, 0.2662, 0.9117], ["O", 0.5103, 0.3458, 0.6298], ["O", 0.2783, 0.028, 0.9236], ["O", 0.8017, 0.6231, 0.9648], ["O", 0.3524, 0.385, 0.763], ["P", 0.2283, 0.0805, 0.9474], ["P", 0.6336, 0.3508, 0.9092], ["P", 0.1772, 0.4507, 0.9101], ["O", 0.5838, 0.2504, 0.6845], ["O", 0.1099, 0.4273, 0.8828], ["O", 0.6362, 0.4888, 0.5887], ["P", 0.6696, 0.5901, 0.948], ["O", 0.6753, 0.7141, 0.9364], ["O", 0.8337, 0.4584, 0.6682], ["O", 0.8774, 0.7199, 0.5992], ["O", 0.4092, 0.3583, 0.8114], ["O", 0.3512, 0.1821, 0.9643], ["P", 0.8932, 0.5928, 0.7243], ["P", 0.4313, 0.0286, 0.8531], ["O", 0.0179, 0.5853, 0.7184], ["P", 0.6879, 0.7427, 0.8381], ["O", 0.8165, 0.2136, 0.595], ["P", 0.1277, 0.0784, 0.6102], ["O", 0.1566, 0.5754, 0.9232], ["O", 0.3209, 0.6828, 0.5949], ["P", 0.3585, 0.1233, 0.8973], ["P", 0.1668, 0.6224, 0.9533], ["O", 0.7196, 0.7778, 0.8101], ["O", 0.9909, 0.823, 0.886], ["P", 0.6622, 0.1997, 0.9549], ["O", 0.1837, 0.2838, 0.852], ["O", 0.9132, 0.3257, 0.6388], ["P", 0.5339, 0.8567, 0.8586], ["P", 0.8981, 0.7957, 0.6249], ["O", 0.5334, 0.6126, 0.6315], ["O", 0.6533, 0.3179, 0.9686], ["P", 0.8655, 0.3474, 0.6102], ["O", 0.8961, 0.7145, 0.6502], ["O", 0.1649, 0.7584, 0.9589], ["O", 0.7819, 0.704, 0.8551], ["O", 0.8647, 0.6813, 0.7002], ["O", 0.1638, 0.162, 0.9327], ["O", 0.3333, 0.3646, 0.5849], ["O", 0.5983, 0.5407, 0.7821], ["O", 0.0266, 0.777, 0.8356], ["O", 0.9853, 0.4709, 0.5962], ["O", 0.5494, 0.9744, 0.5919], ["Mg", 0.7775, 0.7186, 0.7741], ["O", 0.5349, 0.0558, 0.9619], ["O", 0.2641, 0.1378, 0.8792], ["O", 0.5357, 0.4968, 0.9646], ["O", 0.1945, 0.1932, 0.6294], ["O", 0.3057, 0.8939, 0.849], ["O", 0.0101, 0.073, 0.5924], ["O", 0.8381, 0.2837, 0.6903], ["O", 0.0799, 0.4792, 0.6732], ["O", 0.4629, 0.1637, 0.8414], ["O", 0.8546, 0.6322, 0.7495], ["O", 0.9731, 0.1493, 0.6747], ["O", 0.7667, 0.9727, 0.7053], ["O", 0.2273, 0.057, 0.5917], ["P", 0.616, 0.7547, 0.6209], ["P", 0.2279, 0.5666, 0.6555], ["O", 0.4429, 0.0576, 0.8872], ["O", 0.1137, 0.8378, 0.68], ["O", 0.2067, 0.3494, 0.9664], ["O", 0.1586, 0.7818, 0.5963], ["O", 0.1183, 0.9675, 0.9651], ["P", 0.9505, 0.8131, 0.8583], ["Mg", 0.3565, 0.3929, 0.6261], ["Mg", 0.3032, 0.2062, 0.8358], ["O", 0.9178, 0.9023, 0.6789], ["O", 0.3128, 0.4641, 0.9144], ["O", 0.7739, 0.8451, 0.7476], ["O", 0.0354, 0.4996, 0.9658], ["O", 0.4677, 0.7949, 0.8837], ["O", 0.6928, 0.3763, 0.8829], ["P", 0.0483, 0.9098, 0.8162], ["O", 0.983, 0.0457, 0.7221], ["O", 0.0534, 0.3081, 0.9268], ["O", 0.6182, 0.763, 0.5909], ["O", 0.7952, 0.1981, 0.9627], ["P", 0.2524, 0.7458, 0.6121], ["P", 0.1373, 0.3881, 0.8507], ["P", 0.6012, 0.3626, 0.6071], ["O", 0.7533, 0.4369, 0.7167], ["O", 0.78, 0.8333, 0.6293], ["O", 0.339, 0.6661, 0.6723], ["O", 0.7538, 0.3902, 0.6169]]}, "definitions": "The barrier for holes is the channel's valence edge less the insulator's, and that for electrons is the insulator's conduction edge less the channel's. By our own rule, the glass's valence edge passes over one filled level for every 20 anions, which in oxides usually puts it 0.2 to 0.7 eV under the highest, and with nitrogen can put it further. Its conduction edge passes over up to as many empty levels that are spread over fewer than ten atoms.", "notes_on_the_results": {"why_null": "Most of this design's stacks have no gap, so charge can cross their interfaces and pin the line-up. The mean barriers are left null, as are those of each stack with no gap."}, "run_times": ["r²SCAN and HSE06 on the channel's crystal (4 atoms): 11 s on 16 vCPUs (Intel Xeon).", "melt, quench and vibrations of the glass with PET-MAD, 6 runs (111 atoms): 1,354 to 2,381 s each on 4 vCPUs (AMD EPYC, Intel Xeon).", "r²SCAN relaxation of the glass in the DFT code, 6 runs (111 atoms): 363 to 863 s each on 16 vCPUs (AMD EPYC, Intel Xeon).", "levels of the glass in the DFT code, once with HSE06 and twice with dielectric-dependent PBE0, 6 runs (111 atoms): 276 to 502 s each on 16 vCPUs (AMD EPYC, Intel Xeon).", "melt and quench of the insulator on the channel with PET-MAD, 10 runs (288 atoms): 919 to 1,738 s each on 16 vCPUs (AMD EPYC, Intel Xeon).", "r²SCAN relaxation of the stack in the DFT code, 10 runs (378 atoms): 528 to 1,301 s each on 16 vCPUs (AMD EPYC, Intel Xeon)."]}